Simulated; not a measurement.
{"formula": "Co3RhTe8", "space_group": "C2/m", "property": "Bader charges", "method": {"name": "r²SCAN+rVV10, with Bader's analysis of the density", "program": "our DFT code", "known_error": "In our tests on over 100 crystals, our DFT code's and VASP's mean charges of an element differed by 0.01 e in the median, and by about 0.3 e at most, in perchlorates, where our DFT code's match a calculation with all the electrons."}, "notes": ["Sites are numbered by element in the order of the structure's list, and are given only where an element's atoms differ by 0.05 e or more.", "A Bader charge is not an oxidation state: in a salt it's usually smaller, and in an alloy it also counts how the atoms share the space.", "Our own script averages the atoms' charges, and gives any maximum of the density on a bond between two like atoms of a non-metal or metalloid to those atoms.", "Electrons between the atoms, as in an electride, count as an atom's unless the density has a maximum there.", "The values leave out spin–orbit coupling."], "values": {"mean_charges_e": {"Co": 0.1, "Rh": -0.26, "Te": 0.0}, "charges_of_unlike_sites_e": {"Te1": -0.05, "Te2": 0.02, "Te3": 0.01}, "mean_basin_volumes_Å3": {"Co": 12.2, "Rh": 17.6, "Te": 27.6}}, "structure": {"cell": {"a": 11.036, "b": 7.579, "c": 8.584, "beta": 130.04}, "sites": [["Co", "2a", 0, 0, 0], ["Co", "4f", 0.25, 0.25, 0.5], ["Rh", "2b", 0, 0.5, 0], ["Te", "4i", 0.0482, 0, 0.3327], ["Te", "4i", 0.4495, 0, 0.6566], ["Te", "8j", 0.2083, 0.2422, 0.1724]], "relaxed_in": "r²SCAN+rVV10", "starting_structure": "a calculated one from the Alexandria database"}, "ground_state": {"method": "r²SCAN+rVV10", "program": "our DFT code", "energy_above_hull_meV_per_atom": 29, "magnetic_order": "none"}, "run_times": {"this_property": ["Our DFT code, r²SCAN+rVV10 single point with Bader charges (12 atoms, 336 k-points): 25 s on 16 vCPUs (AMD EPYC)."]}}